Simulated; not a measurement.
{"formula": "Ca2Ni3Ge", "space_group": "P6_3/mmc", "property": "Bader charges", "method": {"name": "r²SCAN, with Bader's analysis of the density", "program": "our DFT code", "known_error": "In our tests on over 100 crystals, our DFT code's and VASP's mean charges of an element differed by 0.01 e in the median, and by about 0.3 e at most, in perchlorates, where our DFT code's match a calculation with all the electrons."}, "notes": ["A Bader charge is not an oxidation state: in a salt it's usually smaller, and in an alloy it also counts how the atoms share the space.", "Our own script averages the atoms' charges, and gives any maximum of the density on a bond between two like atoms of a non-metal or metalloid to those atoms.", "Electrons between the atoms, as in an electride, count as an atom's unless the density has a maximum there."], "values": {"mean_charges_e": {"Ca": 1.26, "Ni": -0.62, "Ge": -0.67}, "mean_basin_volumes_Å3": {"Ca": 12.7, "Ni": 16.8, "Ge": 19.7}}, "structure": {"cell": {"a": 5.214, "c": 8.118}, "sites": [["Ca", "4f", "1/3", "2/3", 0.0634], ["Ni", "6h", 0.8333, 0.6666, 0.25], ["Ge", "2a", 0, 0, 0]], "relaxed_in": "r²SCAN", "starting_structure": "a calculated one from the Alexandria database"}, "ground_state": {"method": "r²SCAN", "program": "our DFT code", "energy_above_hull_meV_per_atom": 74, "magnetic_order": "none"}, "notes_on_the_results": {"notes": ["The remaining notes are on the crystal's structure and ground state.", "Another structure of this formula, one built by analogy with a form of Ca₂Pd₃Ge, in space group R-3m, lies 10 meV per atom below the crystal."]}, "run_times": {"this_property": ["Our DFT code, r²SCAN single point with Bader charges (12 atoms, 600 k-points): 34 s on 4 vCPUs (Intel Xeon)."]}}